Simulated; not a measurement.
{"material": "GaAs/Si₀.₀₆₂₅Ge₀.₈₁₂₅Sn₀.₁₂₅ on Ge(110)", "family": "junctions between semiconductors of different families", "design": {"substrate": "Ge", "face": "110", "first": "GaAs", "second": "Si0.0625Ge0.8125Sn0.125"}, "junction": "GaAs/Si₀.₀₆₂₅Ge₀.₈₁₂₅Sn₀.₁₂₅ on Ge(110)", "substrate": "Ge", "face": "110", "method": "VASP. Each layer is strained to the substrate's lattice and relaxed in r²SCAN+rVV10. Its band edges are HSE06's, plus the shift that spin–orbit coupling gives the valence edge in r²SCAN. A superlattice of the two, relaxed in r²SCAN, lines them up. An alloy's conduction edge is the centre of its lowest unfolded valley. Its valence edge comes from the centre of its cell's three top levels, split again by the standard three-band formula, with its parents' calculated splitting under this strain and the cell's own strength of spin–orbit coupling.", "check_against_measurements": {"summary": "Against 14 measured junctions between families, the barrier for holes missed by 0.38 eV on average and by up to 0.75. Ten have germanium or its tin alloy as one side, six of them from one laboratory, and all ten steps came out too large in size. Only two join a III–V to a II–VI, and both came out about 0.2 eV too small. The other two, with silicon and copper chloride, came out 0.6 eV too small, and silicon-rich layers were left out of these rules after that was seen. Ten were measured on (001), where the offset depends on the interface's make-up, and all were calculated on (110). Barriers for electrons missed by 0.34 on average, their changes were no better than predicting none, and the gaps weren't scored.", "properties": {"barrier for holes": {"bar": "missed, with values 0.38 eV off on average against a bar of 0.34, though its error in a change is 0.17 where predicting no change has 0.49", "least_change_taken_as_resolved": "0.65 eV"}}, "failed": {"barrier for electrons": "an error in a change of 0.34 eV, against a bar of 0.17 and 0.33 for predicting no change"}}, "limits": "The atoms are at rest and the interfaces abrupt. Each layer is taken as coherent and uniform, whether or not it could be grown so. This method's gaps are mostly too small, by up to about 0.3 eV in cubic III–V compounds, 0.5 in cubic II–VI ones and 0.9 in ZnO, so it can close a narrow gap that is really open. Real interfaces between families mix and dope each other, which is left out. Against the centre of the top levels in cells of 256 atoms, in r²SCAN without spin–orbit coupling, an alloy's valence edge was mostly within 0.04 eV, but up to 0.12 too low in alloys of very unlike anions, whose highest, partly localised level lay up to 0.18 above it. The small cell also mixes the valleys, so the conduction edge can lie 0.3 eV above the cell's lowest level, and is then uncertain by about 0.1.", "definition": "A barrier is the step in energy that a carrier meets in passing from the first layer into the second, as the mean of the superlattice's two interfaces. For electrons it is the second layer's conduction edge less the first's, and for holes the first layer's valence edge less the second's.", "barriers_eV": {"HSE06": {"electrons": -0.135, "holes": -0.799}, "HSE06 with spin–orbit coupling": {"electrons": -0.135, "holes": -0.781}}, "alignment_as_calculated": "of type I, with both carriers in the second layer, though its smaller barrier is near enough to zero for the method's error to change the type", "first_layer": {"material": "GaAs", "cell": "four atoms", "unstrained_a_by_Vegards_law_A": 5.651, "mean_strain_in_plane_percent": -0.02, "strain_along_growth_axis_percent": 0.01, "mean_tensile_stress_in_plane_GPa": -0.1, "mean_bond_lengths_A": {"Ga–As": 2.447}, "band_gap_eV": {"HSE06": 1.414, "HSE06 with spin–orbit coupling": 1.306}, "HSE06_valleys_above_conduction_edge_eV": {"Γ": [0.0], "L": [0.35, 0.35, 0.35, 0.35], "Δ": [0.62, 0.62, 0.62], "X": [0.65, 0.65, 0.65]}, "r2SCAN_splitting_of_top_two_valence_bands_eV": 0.001, "structure_before_relaxing": {"cell_A": [[3.995, 0.0, 0.0], [0.0, 5.65, 0.0], [0.0, 0.0, 3.996]], "symbols": ["Ga", "As", "Ga", "As"], "positions_A": [[0.0, 0.0, 0.999], [0.0, 1.412, 2.997], [1.998, 2.825, 2.997], [1.998, 4.238, 0.999]]}, "structure_after_relaxing": {"cell_A": [[3.995, 0.0, 0.0], [0.0, 5.65, 0.0], [0.0, 0.0, 3.996]], "symbols": ["Ga", "As", "Ga", "As"], "positions_A": [[0.0, 0.0, 0.999], [0.0, 1.412, 2.997], [1.998, 2.825, 2.997], [1.998, 4.238, 0.999]]}}, "second_layer": {"material": "Si0.0625Ge0.8125Sn0.125", "cell": "one special quasirandom structure of 32 atoms", "unstrained_a_by_Vegards_law_A": 5.747, "mean_strain_in_plane_percent": -1.69, "strain_along_growth_axis_percent": 0.97, "mean_tensile_stress_in_plane_GPa": -3.0, "mean_bond_lengths_A": {"Ge–Ge": 2.444, "Ge–Sn": 2.571, "Si–Ge": 2.41, "Si–Sn": 2.513, "Sn–Sn": 2.689}, "band_gap_eV": {"HSE06": 0.48, "HSE06 with spin–orbit coupling": 0.39}, "HSE06_valleys_above_conduction_edge_eV": {"L": [0.33, 0.3, 0.0, 0.02], "Δ": [0.39, 0.4, 0.16], "Γ": [0.19], "X": [0.47, 0.51, 0.23]}, "splitting_of_top_two_valence_bands_from_its_parents_under_this_strain_eV": 0.113, "small_cells_own_highest_level_above_the_valence_edge_eV": 0.004, "structure_before_relaxing": {"cell_A": [[7.99, 0.0, 0.0], [0.0, 11.3, 0.0], [0.0, 0.0, 8.211]], "symbols": ["Ge", "Ge", "Ge", "Ge", "Ge", "Ge", "Si", "Ge", "Ge", "Ge", "Ge", "Ge", "Ge", "Sn", "Sn", "Ge", "Ge", "Ge", "Ge", "Ge", "Ge", "Ge", "Ge", "Sn", "Ge", "Ge", "Ge", "Ge", "Ge", "Si", "Ge", "Sn"], "positions_A": [[0.0, 0.0, 1.026], [0.0, 1.412, 3.079], [1.998, 2.825, 3.079], [1.998, 4.238, 1.026], [0.0, 0.0, 5.132], [0.0, 1.412, 7.185], [1.998, 2.825, 7.185], [1.998, 4.238, 5.132], [0.0, 5.65, 1.026], [0.0, 7.062, 3.079], [1.998, 8.475, 3.079], [1.998, 9.888, 1.026], [0.0, 5.65, 5.132], [0.0, 7.062, 7.185], [1.998, 8.475, 7.185], [1.998, 9.888, 5.132], [3.995, 0.0, 1.026], [3.995, 1.412, 3.079], [5.993, 2.825, 3.079], [5.993, 4.238, 1.026], [3.995, 0.0, 5.132], [3.995, 1.412, 7.185], [5.993, 2.825, 7.185], [5.993, 4.238, 5.132], [3.995, 5.65, 1.026], [3.995, 7.062, 3.079], [5.993, 8.475, 3.079], [5.993, 9.888, 1.026], [3.995, 5.65, 5.132], [3.995, 7.062, 7.185], [5.993, 8.475, 7.185], [5.993, 9.888, 5.132]]}, "structure_after_relaxing": {"cell_A": [[7.99, 0.0, 0.0], [0.0, 11.3, 0.0], [0.0, 0.0, 8.206]], "symbols": ["Ge", "Ge", "Ge", "Ge", "Ge", "Ge", "Si", "Ge", "Ge", "Ge", "Ge", "Ge", "Ge", "Sn", "Sn", "Ge", "Ge", "Ge", "Ge", "Ge", "Ge", "Ge", "Ge", "Sn", "Ge", "Ge", "Ge", "Ge", "Ge", "Si", "Ge", "Sn"], "positions_A": [[0.0, 0.012, 1.039], [0.015, 1.432, 3.049], [2.023, 2.843, 3.063], [2.02, 4.179, 1.01], [0.064, 0.112, 5.12], [0.06, 1.425, 7.213], [2.001, 2.853, 7.199], [2.029, 4.196, 5.147], [0.013, 5.527, 1.119], [0.04, 7.042, 3.034], [2.003, 8.512, 3.056], [2.006, 9.968, 1.124], [0.089, 5.631, 5.015], [-0.055, 6.967, 7.203], [2.092, 8.585, 7.182], [2.012, 9.986, 5.017], [3.983, 0.034, 1.055], [3.982, 1.422, 3.048], [5.973, 2.75, 2.988], [5.972, 4.189, 1.053], [3.929, 0.137, 5.105], [3.943, 1.429, 7.213], [5.998, 2.763, 7.272], [5.978, 4.186, 5.106], [3.984, 5.629, 1.01], [3.964, 7.046, 3.05], [5.995, 8.402, 2.993], [5.968, 9.891, 1.041], [3.928, 5.734, 5.154], [4.03, 6.986, 7.216], [5.869, 8.452, 7.28], [5.975, 9.882, 5.129]]}}, "superlattice_before_relaxing": {"cell_A": [[7.99, 0.0, 0.0], [0.0, 11.3, 0.0], [0.0, 0.0, 32.398]], "symbols": ["Ga", "As", "Ga", "As", "Ga", "As", "Ga", "As", "Ga", "As", "Ga", "As", "Ga", "As", "Ga", "As", "Ga", "As", "Ga", "As", "Ga", "As", "Ga", "As", "Ga", "As", "Ga", "As", "Ga", "As", "Ga", "As", "Ga", "As", "Ga", "As", "Ga", "As", "Ga", "As", "Ga", "As", "Ga", "As", "Ga", "As", "Ga", "As", "Ga", "As", "Ga", "As", "Ga", "As", "Ga", "As", "Ga", "As", "Ga", "As", "Ga", "As", "Ga", "As", "Ge", "Ge", "Ge", "Ge", "Ge", "Ge", "Si", "Ge", "Ge", "Ge", "Ge", "Ge", "Ge", "Sn", "Sn", "Ge", "Ge", "Ge", "Ge", "Ge", "Ge", "Ge", "Ge", "Sn", "Ge", "Ge", "Ge", "Ge", "Ge", "Si", "Ge", "Sn", "Ge", "Ge", "Ge", "Ge", "Ge", "Ge", "Si", "Ge", "Ge", "Ge", "Ge", "Ge", "Ge", "Sn", "Sn", "Ge", "Ge", "Ge", "Ge", "Ge", "Ge", "Ge", "Ge", "Sn", "Ge", "Ge", "Ge", "Ge", "Ge", "Si", "Ge", "Sn"], "positions_A": [[7.99, 0.0, 0.999], [7.99, 1.412, 2.997], [1.998, 2.825, 2.997], [1.998, 4.238, 0.999], [7.99, 0.0, 4.995], [7.99, 1.412, 6.993], [1.998, 2.825, 6.993], [1.998, 4.238, 4.995], [7.99, 0.0, 8.992], [7.99, 1.412, 10.99], [1.998, 2.825, 10.99], [1.998, 4.238, 8.992], [7.99, 0.0, 12.988], [7.99, 1.412, 14.986], [1.998, 2.825, 14.986], [1.998, 4.238, 12.988], [7.99, 5.65, 0.999], [7.99, 7.062, 2.997], [1.998, 8.475, 2.997], [1.998, 9.888, 0.999], [7.99, 5.65, 4.995], [7.99, 7.062, 6.993], [1.998, 8.475, 6.993], [1.998, 9.888, 4.995], [7.99, 5.65, 8.992], [7.99, 7.062, 10.99], [1.998, 8.475, 10.99], [1.998, 9.888, 8.992], [7.99, 5.65, 12.988], [7.99, 7.062, 14.986], [1.998, 8.475, 14.986], [1.998, 9.888, 12.988], [3.995, 0.0, 0.999], [3.995, 1.412, 2.997], [5.993, 2.825, 2.997], [5.993, 4.238, 0.999], [3.995, 0.0, 4.995], [3.995, 1.412, 6.993], [5.993, 2.825, 6.993], [5.993, 4.238, 4.995], [3.995, 0.0, 8.992], [3.995, 1.412, 10.99], [5.993, 2.825, 10.99], [5.993, 4.238, 8.992], [3.995, 0.0, 12.988], [3.995, 1.412, 14.986], [5.993, 2.825, 14.986], [5.993, 4.238, 12.988], [3.995, 5.65, 0.999], [3.995, 7.062, 2.997], [5.993, 8.475, 2.997], [5.993, 9.888, 0.999], [3.995, 5.65, 4.995], [3.995, 7.062, 6.993], [5.993, 8.475, 6.993], [5.993, 9.888, 4.995], [3.995, 5.65, 8.992], [3.995, 7.062, 10.99], [5.993, 8.475, 10.99], [5.993, 9.888, 8.992], [3.995, 5.65, 12.988], [3.995, 7.062, 14.986], [5.993, 8.475, 14.986], [5.993, 9.888, 12.988], [0.0, 0.012, 17.024], [0.015, 1.432, 19.034], [2.023, 2.843, 19.048], [2.02, 4.179, 16.995], [0.064, 0.112, 21.105], [0.06, 1.425, 23.198], [2.001, 2.853, 23.184], [2.029, 4.196, 21.132], [0.013, 5.527, 17.104], [0.04, 7.042, 19.019], [2.003, 8.512, 19.041], [2.006, 9.968, 17.109], [0.089, 5.631, 21.0], [7.935, 6.967, 23.188], [2.092, 8.585, 23.167], [2.012, 9.986, 21.002], [3.983, 0.034, 17.04], [3.982, 1.422, 19.033], [5.973, 2.75, 18.973], [5.972, 4.189, 17.038], [3.929, 0.137, 21.09], [3.943, 1.429, 23.199], [5.998, 2.763, 23.257], [5.978, 4.186, 21.091], [3.984, 5.629, 16.995], [3.964, 7.046, 19.035], [5.995, 8.402, 18.978], [5.968, 9.891, 17.026], [3.928, 5.734, 21.139], [4.03, 6.986, 23.201], [5.869, 8.452, 23.265], [5.975, 9.882, 21.114], [0.0, 0.012, 25.23], [0.015, 1.432, 27.24], [2.023, 2.843, 27.254], [2.02, 4.179, 25.201], [0.064, 0.112, 29.311], [0.06, 1.425, 31.404], [2.001, 2.853, 31.39], [2.029, 4.196, 29.339], [0.013, 5.527, 25.311], [0.04, 7.042, 27.225], [2.003, 8.512, 27.247], [2.006, 9.968, 25.315], [0.089, 5.631, 29.206], [7.935, 6.967, 31.394], [2.092, 8.585, 31.373], [2.012, 9.986, 29.208], [3.983, 0.034, 25.246], [3.982, 1.422, 27.24], [5.973, 2.75, 27.179], [5.972, 4.189, 25.244], [3.929, 0.137, 29.297], [3.943, 1.429, 31.405], [5.998, 2.763, 31.463], [5.978, 4.186, 29.297], [3.984, 5.629, 25.201], [3.964, 7.046, 27.241], [5.995, 8.402, 27.184], [5.968, 9.891, 25.233], [3.928, 5.734, 29.346], [4.03, 6.986, 31.408], [5.869, 8.452, 31.472], [5.975, 9.882, 29.32]]}, "superlattice_after_relaxing": {"cell_A": [[7.99, 0.0, 0.0], [0.0, 11.3, 0.0], [0.0, 0.0, 32.398]], "symbols": ["Ga", "As", "Ga", "As", "Ga", "As", "Ga", "As", "Ga", "As", "Ga", "As", "Ga", "As", "Ga", "As", "Ga", "As", "Ga", "As", "Ga", "As", "Ga", "As", "Ga", "As", "Ga", "As", "Ga", "As", "Ga", "As", "Ga", "As", "Ga", "As", "Ga", "As", "Ga", "As", "Ga", "As", "Ga", "As", "Ga", "As", "Ga", "As", "Ga", "As", "Ga", "As", "Ga", "As", "Ga", "As", "Ga", "As", "Ga", "As", "Ga", "As", "Ga", "As", "Ge", "Ge", "Ge", "Ge", "Ge", "Ge", "Si", "Ge", "Ge", "Ge", "Ge", "Ge", "Ge", "Sn", "Sn", "Ge", "Ge", "Ge", "Ge", "Ge", "Ge", "Ge", "Ge", "Sn", "Ge", "Ge", "Ge", "Ge", "Ge", "Si", "Ge", "Sn", "Ge", "Ge", "Ge", "Ge", "Ge", "Ge", "Si", "Ge", "Ge", "Ge", "Ge", "Ge", "Ge", "Sn", "Sn", "Ge", "Ge", "Ge", "Ge", "Ge", "Ge", "Ge", "Ge", "Sn", "Ge", "Ge", "Ge", "Ge", "Ge", "Si", "Ge", "Sn"], "positions_A": [[7.988, 0.001, 0.96], [7.971, 1.326, 3.026], [2.004, 2.701, 3.011], [2.025, 4.128, 0.999], [7.989, -0.095, 5.019], [7.989, 1.323, 7.016], [1.998, 2.736, 6.995], [1.993, 4.154, 4.991], [7.99, -0.087, 9.02], [7.991, 1.327, 11.02], [1.999, 2.738, 11.002], [1.998, 4.144, 9.0], [7.989, -0.091, 13.02], [7.985, 1.365, 15.01], [2.0, 2.785, 15.053], [1.999, 4.141, 13.007], [7.985, 5.485, 1.088], [7.986, 6.96, 3.039], [2.0, 8.366, 3.049], [2.005, 9.94, 1.179], [7.991, 5.574, 5.046], [7.992, 6.975, 7.042], [1.996, 8.385, 7.034], [1.993, 9.786, 5.039], [7.991, 5.555, 9.026], [7.992, 6.976, 11.017], [1.998, 8.39, 11.003], [1.998, 9.804, 9.016], [7.99, 5.549, 13.004], [7.988, 7.016, 14.969], [1.997, 8.433, 15.015], [1.999, 9.802, 12.993], [3.986, 0.033, 0.994], [4.006, 1.321, 3.067], [5.98, 2.728, 3.073], [5.961, 4.125, 1.077], [3.993, -0.11, 5.037], [3.995, 1.32, 7.022], [5.991, 2.736, 7.014], [5.993, 4.169, 5.036], [3.995, -0.087, 9.023], [3.995, 1.327, 11.02], [5.992, 2.735, 10.994], [5.992, 4.147, 9.007], [3.998, -0.091, 13.016], [4.004, 1.364, 15.0], [5.994, 2.81, 15.024], [5.992, 4.145, 12.98], [3.998, 5.606, 0.92], [3.996, 6.957, 2.984], [5.987, 8.384, 3.001], [5.967, 9.873, 1.034], [3.991, 5.569, 5.006], [3.992, 6.972, 7.016], [5.992, 8.381, 7.011], [5.995, 9.786, 5.01], [3.994, 5.559, 9.017], [3.994, 6.975, 11.02], [5.993, 8.386, 10.996], [5.992, 9.8, 9.003], [3.996, 5.554, 13.021], [4.001, 7.016, 15.007], [5.996, 8.455, 15.029], [5.993, 9.798, 12.988], [0.018, 0.012, 17.066], [0.031, 1.516, 19.018], [2.016, 2.954, 19.047], [1.998, 4.266, 16.992], [0.065, 0.207, 21.091], [0.061, 1.518, 23.181], [2.0, 2.945, 23.181], [2.032, 4.277, 21.136], [0.019, 5.687, 17.021], [0.047, 7.153, 18.982], [2.008, 8.622, 19.01], [1.995, 9.896, 16.945], [0.083, 5.695, 20.936], [7.931, 7.049, 23.124], [2.091, 8.672, 23.129], [2.021, 10.096, 20.97], [3.983, -0.009, 17.038], [3.971, 1.507, 18.962], [5.985, 2.839, 18.894], [5.999, 4.292, 16.951], [3.937, 0.252, 21.05], [3.943, 1.525, 23.17], [6.0, 2.856, 23.243], [5.972, 4.242, 21.05], [3.983, 5.675, 17.072], [3.962, 7.148, 19.054], [5.997, 8.495, 18.979], [6.001, 9.903, 16.984], [3.933, 5.811, 21.131], [4.033, 7.074, 23.18], [5.87, 8.545, 23.25], [5.973, 9.982, 21.104], [0.003, 0.1, 25.203], [0.014, 1.524, 27.206], [2.022, 2.934, 27.241], [2.019, 4.274, 25.191], [0.065, 0.21, 29.272], [0.074, 1.459, 31.385], [1.997, 2.902, 31.34], [2.025, 4.295, 29.321], [0.014, 5.63, 25.268], [0.039, 7.137, 27.19], [2.003, 8.605, 27.237], [2.005, 10.049, 25.29], [0.089, 5.737, 29.177], [7.938, 6.981, 31.42], [2.077, 8.63, 31.352], [2.013, 10.084, 29.205], [3.982, 0.121, 25.21], [3.982, 1.511, 27.201], [5.972, 2.848, 27.171], [5.974, 4.288, 25.229], [3.931, 0.235, 29.261], [3.922, 1.463, 31.392], [5.995, 2.777, 31.425], [5.977, 4.288, 29.302], [3.983, 5.724, 25.176], [3.963, 7.139, 27.206], [5.993, 8.497, 27.171], [5.97, 9.982, 25.217], [3.922, 5.836, 29.302], [4.024, 7.033, 31.382], [5.88, 8.485, 31.423], [5.977, 9.98, 29.309]]}, "run_times": ["r²SCAN+rVV10 relaxation of a strained layer in VASP, 2 runs (4 to 32 atoms): 59 to 1,815 s each on 16 vCPUs (AMD EPYC, Intel Xeon).", "r²SCAN and HSE06 levels of a strained layer in VASP, 2 runs (4 to 32 atoms): 190 to 3,064 s each on 16 vCPUs (AMD EPYC, Intel Xeon).", "r²SCAN levels of a strained layer, without and with spin–orbit coupling, in VASP, 2 runs (4 to 32 atoms): 41 to 833 s each on 16 vCPUs (Intel Xeon).", "r²SCAN relaxation of the superlattice in VASP (128 atoms): 1,502 s on 60 vCPUs (Intel Xeon)."]}